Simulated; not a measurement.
{"material": "amorphous Al₂Hf₂O₇ on AlGaAs₂", "family": "amorphous insulators on silicon, germanium and other cubic channels", "design": {"channel": "AlGaAs2", "host": "Hf", "guest": "Al", "share": 0.5, "nitrogen": 0}, "what": "one cell of amorphous Al₂Hf₂O₇", "formula": "Al20Hf20O70", "method": "Quenched from the melt with the learned potential PET-MAD, which also gave the vibrations, and relaxed with its cell in r²SCAN (our DFT code). The gap with vibrations is from one snapshot, so its difference from the gap at rest is noisy. A gap is at Γ. It passes over one filled level for every 20 anions, and up to as many empty ones that are spread over fewer than ten atoms. The optical permittivity is from r²SCAN in VASP.", "check_against_measurements": {"summary": "This method failed its check, against internal photoemission from one group on 12 channels and photoemission from seven groups on silicon. Between channels, a change in the insulator's conduction edge over the channel's valence edge was 0.68 eV off (root mean square), where 0.5 was allowed and predicting no change gives 0.70. A change of insulator was 0.69 eV off for electrons, against 0.64, and 0.87 for holes, against 0.92. Without silica, both were about twice as far off as predicting no change. Against internal photoemission, the conduction edges of insulators other than silica lay 0.5 eV too low on silicon, on average, and 0.5 eV too high on germanium. Barriers for holes were 0.7 eV too high on average, and Al₂O₃'s and HfO₂'s on silicon 0.9 to 2.3 eV too high. Nine of the alloy channels weren't compared, SiGe among them. The channel's gap, which the barrier for electrons subtracts, is unchecked, as are the density, the permittivity and the bonds.", "properties": {}}, "caveats": ["By our own rule, a cell is partly crystallised if its cations' strongest Bragg peak is over half a perfect crystal's. Glassy ones have 0.15 to 0.4 of it, and some lie between.", "The hybrid's gaps of these glasses can miss those of real films by about 2 eV either way. Silica's is 9.9 eV against a measured 8.9 (Afanas'ev and Stesmans, 2000)."], "quench_ps": 14.1, "partly_crystallised": false, "density_g_cm3": 6.519, "optical_permittivity_zz": 3.505, "gap_ev": {"r2scan": 4.576, "hse06": 5.682, "dielectric_dependent_pbe0": 6.777, "dielectric_dependent_pbe0_with_vibrations": 6.421}, "cations": {"Al": {"anions_around": 4.6, "median_bond_angstrom": 1.815}, "Hf": {"anions_around": 6.35, "median_bond_angstrom": 2.115}}, "largest_force_left_ev_angstrom": 0.037, "structure_from_learned_potential": {"lattice_angstrom": [[11.036, 0.0, 0.0], [0.0, 11.036, 0.0], [0.0, 0.0, 11.036]], "sites_fractional": [["O", 0.7897, 0.9467, 0.4984], ["Al", 0.3722, 0.7239, 0.5719], ["O", 0.2837, 0.335, 0.6188], ["O", 0.3366, 0.0186, 0.5302], ["Al", 0.2966, 0.623, 0.3281], ["O", 0.9451, 0.7298, 0.4092], ["Al", 0.583, 0.5621, 0.7126], ["O", 0.4333, 0.1219, 0.056], ["O", 0.0839, 0.3638, 0.706], ["Hf", 0.9941, 0.028, 0.1687], ["O", 0.9115, 0.0365, 0.7267], ["Hf", 0.6039, 0.2804, 0.703], ["O", 0.1834, 0.1286, 0.6639], ["Hf", 0.0822, 0.4741, 0.867], ["O", 0.6727, 0.5755, 0.8419], ["O", 0.9952, 0.4626, 0.0376], ["O", 0.8074, 0.8471, 0.8854], ["Hf", 0.6558, 0.6734, 0.2526], ["Al", 0.1458, 0.2095, 0.0468], ["O", 0.6423, 0.5259, 0.136], ["O", 0.1946, 0.1858, 0.3542], ["Al", 0.4669, 0.8825, 0.3595], ["Al", 0.6426, 0.6008, 0.9941], ["O", 0.2747, 0.8251, 0.0951], ["Hf", 0.4953, 0.4377, 0.2058], ["O", 0.7088, 0.1944, 0.3859], ["O", 0.7717, 0.0671, 0.9598], ["O", 0.0441, 0.6704, 0.8848], ["Al", 0.4082, 0.3718, 0.8994], ["Hf", 0.524, 0.0131, 0.5763], ["O", 0.126, 0.2824, 0.9061], ["O", 0.5321, 0.2435, 0.2188], ["Hf", 0.1329, 0.8335, 0.9605], ["O", 0.5908, 0.4076, 0.3654], ["O", 0.6141, 0.7487, 0.0745], ["Hf", 0.6271, 0.2075, 0.0495], ["O", 0.4406, 0.6431, 0.6976], ["Hf", 0.4257, 0.0728, 0.8875], ["O", 0.7643, 0.3105, 0.0771], ["Hf", 0.7262, 0.0139, 0.3166], ["O", 0.0108, 0.5247, 0.551], ["Al", 0.687, 0.483, 0.4637], ["Hf", 0.2903, 0.1876, 0.5064], ["O", 0.089, 0.8973, 0.2693], ["O", 0.6268, 0.4537, 0.6033], ["O", 0.4956, 0.2095, 0.55], ["O", 0.775, 0.3056, 0.7271], ["Hf", 0.3518, 0.1501, 0.2098], ["Hf", 0.1901, 0.4805, 0.5712], ["O", 0.4917, 0.6214, 0.2818], ["O", 0.3188, 0.483, 0.2494], ["O", 0.5308, 0.9248, 0.9531], ["O", 0.6495, 0.0517, 0.1539], ["Al", 0.345, 0.6086, 0.8277], ["O", 0.8363, 0.91, 0.1818], ["O", 0.1846, 0.0685, 0.1264], ["O", 0.1858, 0.5888, 0.7239], ["O", 0.4703, 0.6183, 0.9511], ["O", 0.3135, 0.595, 0.4891], ["O", 0.0037, 0.9692, 0.9866], ["O", 0.1293, 0.6315, 0.3061], ["O", 0.37, 0.9828, 0.2695], ["O", 0.3288, 0.7814, 0.3305], ["Al", 0.913, 0.3384, 0.116], ["O", 0.9056, 0.207, 0.5371], ["O", 0.2964, 0.7516, 0.8811], ["Al", 0.5538, 0.2465, 0.3868], ["Hf", 0.8327, 0.6711, 0.8109], ["Al", 0.0187, 0.747, 0.2645], ["O", 0.5738, 0.1938, 0.8662], ["O", 0.9181, 0.5019, 0.7823], ["O", 0.1396, 0.4155, 0.4029], ["O", 0.7201, 0.634, 0.4221], ["O", 0.3433, 0.2352, 0.8367], ["O", 0.0388, 0.742, 0.0998], ["Al", 0.8261, 0.0792, 0.6064], ["Hf", 0.9831, 0.5199, 0.3684], ["Al", 0.0993, 0.7297, 0.7103], ["Hf", 0.4302, 0.7857, 0.0069], ["O", 0.4828, 0.8299, 0.5157], ["O", 0.2607, 0.9931, 0.8888], ["O", 0.2799, 0.4741, 0.8926], ["O", 0.432, 0.9739, 0.7301], ["O", 0.9313, 0.3596, 0.2755], ["O", 0.9955, 0.2031, 0.0969], ["O", 0.7139, 0.6866, 0.6602], ["O", 0.233, 0.794, 0.6179], ["O", 0.4932, 0.365, 0.0331], ["Al", 0.2008, 0.2568, 0.7592], ["Al", 0.246, 0.8879, 0.239], ["Al", 0.8862, 0.9916, 0.8706], ["Hf", 0.244, 0.961, 0.7037], ["O", 0.6163, 0.8453, 0.2971], ["O", 0.6692, 0.0973, 0.6484], ["O", 0.8947, 0.1062, 0.3015], ["O", 0.832, 0.4142, 0.4661], ["O", 0.1, 0.8728, 0.782], ["O", 0.8962, 0.6138, 0.2265], ["Al", 0.943, 0.6154, 0.0714], ["Al", 0.862, 0.2497, 0.3832], ["O", 0.3829, 0.2806, 0.3619], ["O", 0.5506, 0.0318, 0.3965], ["Al", 0.2345, 0.3473, 0.2957], ["Hf", 0.9092, 0.376, 0.6381], ["Hf", 0.7103, 0.9157, 0.0374], ["Hf", 0.8214, 0.7655, 0.5308], ["O", 0.2435, 0.2929, 0.1432], ["O", 0.9436, 0.7377, 0.6639], ["O", 0.5022, 0.4203, 0.7805], ["O", 0.8091, 0.6363, 0.9956]]}, "structure_after_r2scan": {"lattice_angstrom": [[10.633, -0.107, -0.036], [-0.107, 11.096, 0.161], [-0.036, 0.161, 11.294]], "sites_fractional": [["O", 0.7933, 0.947, 0.5016], ["Al", 0.3739, 0.7247, 0.5767], ["O", 0.2823, 0.3332, 0.6177], ["O", 0.3259, 0.0195, 0.5327], ["Al", 0.3098, 0.6178, 0.3291], ["O", 0.9401, 0.7319, 0.402], ["Al", 0.5902, 0.5589, 0.7106], ["O", 0.4367, 0.1205, 0.0542], ["O", 0.0779, 0.3664, 0.7042], ["Hf", 0.9968, 0.0303, 0.167], ["O", 0.9166, 0.0397, 0.728], ["Hf", 0.6058, 0.2749, 0.7035], ["O", 0.1764, 0.1292, 0.6694], ["Hf", 0.0759, 0.474, 0.8634], ["O", 0.6693, 0.5797, 0.8447], ["O", 0.9979, 0.4655, 0.0382], ["O", 0.8041, 0.852, 0.8854], ["Hf", 0.6603, 0.6736, 0.2531], ["Al", 0.1437, 0.2169, 0.0431], ["O", 0.6441, 0.5284, 0.1395], ["O", 0.1662, 0.1931, 0.3649], ["Al", 0.4682, 0.8851, 0.3635], ["Al", 0.6423, 0.5995, 0.996], ["O", 0.2791, 0.828, 0.0951], ["Hf", 0.4941, 0.4324, 0.2014], ["O", 0.7134, 0.1932, 0.3798], ["O", 0.7737, 0.0713, 0.9608], ["O", 0.0407, 0.6705, 0.881], ["Al", 0.4116, 0.3698, 0.8952], ["Hf", 0.5217, 0.0159, 0.5754], ["O", 0.1176, 0.2846, 0.9026], ["O", 0.5342, 0.2435, 0.2154], ["Hf", 0.1309, 0.8365, 0.9586], ["O", 0.5811, 0.4021, 0.3676], ["O", 0.6169, 0.7499, 0.0786], ["Hf", 0.6306, 0.2062, 0.0479], ["O", 0.443, 0.6413, 0.7001], ["Hf", 0.4251, 0.0725, 0.889], ["O", 0.7631, 0.3189, 0.0798], ["Hf", 0.7296, 0.0145, 0.3178], ["O", 0.0092, 0.5331, 0.5476], ["Al", 0.6836, 0.4767, 0.4604], ["Hf", 0.2768, 0.1878, 0.5074], ["O", 0.0912, 0.8959, 0.2632], ["O", 0.649, 0.4502, 0.6081], ["O", 0.4948, 0.2084, 0.5483], ["O", 0.7825, 0.2939, 0.7349], ["Hf", 0.3514, 0.1483, 0.2029], ["Hf", 0.1917, 0.483, 0.5743], ["O", 0.4873, 0.6169, 0.2756], ["O", 0.3164, 0.4738, 0.2586], ["O", 0.5318, 0.9265, 0.9559], ["O", 0.6555, 0.0509, 0.1547], ["Al", 0.346, 0.6098, 0.8294], ["O", 0.841, 0.9056, 0.1845], ["O", 0.1861, 0.0753, 0.1181], ["O", 0.1852, 0.5884, 0.7255], ["O", 0.4697, 0.6161, 0.9566], ["O", 0.3193, 0.5991, 0.4913], ["O", 0.0033, 0.9711, 0.9868], ["O", 0.1325, 0.635, 0.3018], ["O", 0.3644, 0.985, 0.2744], ["O", 0.3367, 0.7782, 0.3314], ["Al", 0.9166, 0.3422, 0.12], ["O", 0.9086, 0.2103, 0.5368], ["O", 0.2967, 0.7502, 0.8825], ["Al", 0.552, 0.2381, 0.3838], ["Hf", 0.8325, 0.6769, 0.8109], ["Al", 0.0132, 0.7489, 0.2587], ["O", 0.5763, 0.1951, 0.8664], ["O", 0.9111, 0.5058, 0.7758], ["O", 0.1432, 0.4202, 0.4111], ["O", 0.7136, 0.6291, 0.4231], ["O", 0.339, 0.2346, 0.8389], ["O", 0.0396, 0.7414, 0.0973], ["Al", 0.8328, 0.0781, 0.6053], ["Hf", 0.9852, 0.5233, 0.3689], ["Al", 0.101, 0.7292, 0.7151], ["Hf", 0.4319, 0.7828, 0.0077], ["O", 0.484, 0.8348, 0.5194], ["O", 0.2568, 0.9893, 0.8885], ["O", 0.2809, 0.4712, 0.8885], ["O", 0.4331, 0.9842, 0.7315], ["O", 0.9441, 0.3606, 0.2741], ["O", 0.9906, 0.2054, 0.096], ["O", 0.71, 0.6836, 0.6581], ["O", 0.2349, 0.7952, 0.6248], ["O", 0.4942, 0.3642, 0.0295], ["Al", 0.1944, 0.2576, 0.7578], ["Al", 0.2507, 0.877, 0.2388], ["Al", 0.8861, 0.9973, 0.8694], ["Hf", 0.2394, 0.9634, 0.7044], ["O", 0.6189, 0.8432, 0.3035], ["O", 0.6723, 0.0968, 0.6474], ["O", 0.9029, 0.1048, 0.3024], ["O", 0.8334, 0.4104, 0.456], ["O", 0.0946, 0.8706, 0.7834], ["O", 0.8892, 0.6147, 0.2242], ["Al", 0.9438, 0.6135, 0.0726], ["Al", 0.8734, 0.2481, 0.3823], ["O", 0.3779, 0.2588, 0.3583], ["O", 0.5504, 0.0344, 0.397], ["Al", 0.2222, 0.3399, 0.2998], ["Hf", 0.8998, 0.3822, 0.6343], ["Hf", 0.7144, 0.9169, 0.0397], ["Hf", 0.8202, 0.7638, 0.5284], ["O", 0.2395, 0.2943, 0.1474], ["O", 0.9443, 0.7405, 0.6595], ["O", 0.507, 0.4168, 0.7753], ["O", 0.8102, 0.6379, 0.9925]]}, "run_times": ["r²SCAN and HSE06 on the channel's crystal in our DFT code (8 atoms): 41 s on 16 vCPUs (AMD EPYC).", "melt, quench and vibrations of the glass with PET-MAD, 6 runs (110 atoms): 1,183 to 3,055 s each on 4 vCPUs (AMD EPYC, Intel Xeon).", "r²SCAN relaxation of the glass in our DFT code, 6 runs (110 atoms): 103 to 421 s each on 16 vCPUs (AMD EPYC, Intel Xeon).", "levels of the glass in our DFT code, once with HSE06 and twice with dielectric-dependent PBE0, 6 runs (110 atoms): 289 to 497 s each on 16 vCPUs (AMD EPYC).", "melt and quench of the insulator on the channel with PET-MAD, 10 runs (243 atoms): 685 to 2,517 s each on 16 vCPUs (AMD EPYC, Intel Xeon).", "r²SCAN relaxation of the stack in our DFT code, 10 runs (243 atoms): 217 to 329 s each on 16 vCPUs (AMD EPYC)."]}